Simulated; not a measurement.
{"formula": "CaB4S7", "space_group": "Pmn2_1", "property": "point defect", "of": {"defect": "S on B's site", "site": ["B", "4b", 0.1228, 0.6694, 0.3721]}, "method": {"name": "DD-RSH-CAM supercell at one k-point, with the atoms held where r²SCAN left them after a search in PBEsol, and corrected for its size", "program": "VASP 6.6.1, with our DFT code for the band gap and the permittivities, and pydefect 0.10.1 for the correction"}, "notes": ["Only the nearest neighbours are listed, so longer bonds may be left out.", "The remaining notes are on the crystal's structure and ground state.", "The gap in r²SCAN is typically 20 to 30% too narrow, by our tests."], "caution": "Some of these results are doubtful; see the notes after them.", "structure": {"cell": {"a": 13.165, "b": 5.469, "c": 5.27}, "sites": [["Ca", "2a", 0, 0.1569, 0], ["B", "4b", 0.1228, 0.6694, 0.3721], ["B", "4b", 0.2475, 0.1744, 0.389], ["S", "2a", 0, 0.8238, 0.4878], ["S", "4b", 0.1232, 0.3328, 0.4668], ["S", "4b", 0.1255, 0.7124, 1.0106], ["S", "4b", 0.2402, 0.8385, 0.5111]], "relaxed_in": "r²SCAN", "starting_structure": "a calculated one from the Alexandria database"}, "values": {"host_band_gap_eV": 4.18, "stable_charges": [3, 1, 0, -1, -3], "further_charges_may_be_stable": true, "transition_levels": [{"charges": "+3/+1", "above_valence_band_eV": 0.79, "below_conduction_band_eV": 3.39}, {"charges": "+1/0", "above_valence_band_eV": 1.58, "below_conduction_band_eV": 2.6}, {"charges": "0/-1", "above_valence_band_eV": 1.79, "below_conduction_band_eV": 2.4}, {"charges": "-1/-3", "above_valence_band_eV": 3.22, "below_conduction_band_eV": 0.96}]}, "ground_state": {"method": "r²SCAN", "program": "our DFT code", "energy_above_hull_meV_per_atom": 43, "magnetic_order": "none"}, "notes_on_the_results": {"notes": ["Charges from +3 to −3 were calculated, in a supercell of 96 atoms whose images lie 10.9 Å apart. There, at one mean-value k-point, away from Γ, VASP relaxed 28 defect structures with PBEsol, and then, with r²SCAN, the best at each charge that the defect held. A relaxation stops, often at its first step in the second functional, once it is predicted to gain under 4 meV more in the first or 8 meV in the second, and that gain is counted. One that runs out of steps may have up to 50 meV left. The size correction (after Kumagai and Oba) uses a static permittivity of 11.1 to 17.9 by axis. Of two sites it is on the one that is lowest at a charge of +3, by 0.22 eV in PBEsol. Its other charges were started only there, and on another site its levels may differ.", "VASP then ran DD-RSH-CAM on eight of the defect's structures and on the perfect cell, with the atoms held. Those are the states that were stable in r²SCAN or might become so, and the hybrid hasn't tested any other charge. The valence-band top is the perfect cell's highest level, moved by r²SCAN's step from its k-point to the true top, and the gap of 4.2 eV is DD-RSH-CAM's by our DFT code. DD-RSH-CAM's share of exact exchange falls from 100% at short range to 17% at long range, which is the inverse of the crystal's electronic permittivity, and is half way between at 0.4 Å.", "As the Fermi level rises through the gap, the defect's charge goes from +3 to +1, then 0, then −1, then −3. (+3/+1) lies 0.79 eV above the valence-band top and 3.39 eV below the conduction-band bottom. It takes more than one electron at once, but there the charge +2 lies 0.01 eV higher, so near that a negative U isn't shown. (+1/0) lies 1.58 eV above the valence-band top and 2.60 eV below the conduction-band bottom. (0/−1) lies 1.79 eV above the valence-band top and 2.40 eV below the conduction-band bottom. (−1/−3) lies 3.22 eV above the valence-band top and 0.96 eV below the conduction-band bottom. It takes more than one electron at once (negative U), and there the charge −2 lies 0.15 eV higher.", "Counting from the valence-band top, the study from r²SCAN's energies, in HSE06's gap of 3.8 eV, has (+3/+2) at 0.46 eV; (+2/+1) at 0.68 eV; (+1/0) at 1.34 eV; (0/−1) at 1.65 eV; (−1/−3) at 2.96 eV. That puts (+3/+2) 3.32 eV, (+2/+1) 3.10 eV, (+1/0) 2.44 eV, (0/−1) 2.13 eV and (−1/−3) 0.81 eV below HSE06's conduction-band bottom.", "At a charge of +3, it has 3 S at 2.02 to 2.09 Å, where B had 4 S at 1.91 to 1.94 Å (of which 1 S is now 2.80 Å away), and one S atom has moved 0.8 Å away from the defect's site, and two S have formed a bond of 2.12 Å. At a charge of +1, it has 3 S at 2.00 to 2.12 Å, where B had 4 S at 1.91 to 1.94 Å (of which 1 S is now 2.77 Å away), and one S atom has moved 0.8 Å away from the defect's site. At a charge of 0, with one unpaired electron and 78% of the atoms' spin on three S, it has 3 S at 2.06 to 2.25 Å, where B had 4 S at 1.91 to 1.94 Å (of which 1 S is now 3.18 Å away), and lies 1.1 Å off the site. At a charge of −1, it has 3 S at 2.05 to 2.39 Å, where B had 4 S at 1.91 to 1.94 Å (of which 1 S is now 3.08 Å away), and lies 0.9 Å off the site. At a charge of −3, it has 2 S at 2.09 to 2.31 Å, where B had 4 S at 1.91 to 1.94 Å (of which 2 S are now 2.93 to 3.11 Å away), and lies 1.3 Å off the site, and one S atom has moved 0.8 Å away from the defect's site.", "The charge 0 is stable by only 0.10 eV, which is within this method's error, so it may not be stable at all."], "on_the_method": {"known_error": "This sort of defect wasn't checked systematically, but donors' levels deeper than 0.1 eV were 0.4 eV from measured ones on average, and anion vacancies' 0.2 eV."}}, "run_times": {"this_property": ["Our DFT code, r²SCAN DFPT permittivity and Born charges with their ground state (24 atoms, 36 k-points, further k-points of its own for the field's response): 22 s on 16 vCPUs (AMD EPYC).", "Our DFT code, RPA@r²SCAN dielectric matrix at one q-point with its ground state (24 atoms, 2 k-points, 1,583 empty bands, 150 eV screening cutoff): 76 s on 16 vCPUs (Intel Xeon).", "Our DFT code, DD-RSH-CAM single point (24 atoms, 18 k-points): 68 s on 16 vCPUs (Intel Xeon).", "Our DFT code, DD-RSH-CAM's screened stand-in single point with band energies (24 atoms, 18 k-points, bands at 6 k-points): 3.0 min on 16 vCPUs (Intel Xeon).", "Our DFT code, r²SCAN single point (24 atoms, 36 k-points): 22 s on 4 vCPUs (Intel Xeon).", "Our DFT code, HSE06 single point with band energies (24 atoms, 18 k-points, bands at 6 k-points): 99 s on 16 vCPUs (AMD EPYC).", "Our DFT code, r²SCAN single point with band energies (24 atoms, 64 k-points, bands at 4 k-points): 52 s on 4 vCPUs (Intel Xeon).", "Our DFT code, r²SCAN DFPT Γ-point phonons, permittivity and Born charges with their ground state (24 atoms, 36 k-points, further k-points of its own for the field's response): 71 s on 16 vCPUs (AMD EPYC).", "Our DFT code, r²SCAN DFPT Γ-point phonons with their ground state (24 atoms, 100 k-points): 90 s on 16 vCPUs (AMD EPYC).", "pydefect, finite-size charge corrections, 43 runs: 2 to 8 s each on 4 vCPUs (AMD EPYC), summing to 2.6 min.", "Its runs, timed or not, include those on the perfect crystal, and the semilocal search for the defect's structures."]}}